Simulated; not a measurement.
{"formula": "CdCr2O4", "space_group": "Fd-3m", "property": "the optical frequencies, with the atoms that move in each", "method": {"name": "lattice dynamics at Γ, starting from the crystal as relaxed in PBE+D3", "program": "our DFT code", "run_in": "PBE+D3", "as_run": ["Our DFT code calculated the vibrations at Γ by perturbation theory in PBE+D3, for the relaxed crystal, in its magnetic order and averaged over that order's domains."], "in_general": "The harmonic frequencies at the zone centre of the primitive cell are calculated in the ground state's own method and magnetic order, for a metal or an insulator. They leave out the longitudinal shift, anharmonicity and the rest of the zone, so they can't show that a crystal is stable. Against 15 or more crystals' measurements, r²SCAN's and HSE06's highest frequency was typically 2 or 3% off, more if soft. Our DFT code gives the force constants, or VASP the forces on displaced atoms, from which our own scripts take them. The scripts impose the crystal's symmetry and the acoustic sum rule, and find the modes."}, "notes": ["Our DFT code calculated the vibrations at Γ by perturbation theory in PBE+D3, for the relaxed crystal, in its magnetic order and averaged over that order's domains."], "values": {"lowest_optical_vibration_at_Γ_in_cm⁻¹": 128, "highest_vibration_at_Γ_without_the_longitudinal_shift_in_cm⁻¹": 659}, "structure": {"origin_choice": 2, "cell": {"a": 8.62}, "sites": [["Cd", "8a", 0.125, 0.125, 0.125], ["Cr", "16d", 0.5, 0.5, 0.5], ["O", "32e", 0.2686, 0.2686, 0.2686]], "relaxed_in": "PBE+D3", "starting_structure": "a measured one from the Crystallography Open Database"}, "notes_on_the_results": {"notes": ["Optical vibrations at Γ in cm⁻¹, each with the element that has the largest share of its kinetic energy: 128 (×3, 96% Cd), 137 (×3, 49% Cd), 189 (×3, 74% Cr), 273 (×2, 98% Cr), 333 (×3, 81% Cr), 386 (×3, 100% O), 399 (×3, 74% O), 416 (96% Cr), 421 (×2, 100% O), 431 (×2, 98% O), 440 (×3, 66% O), 469 (×3, 98% O), 567 (×3, 98% O), 575 (×3, 84% O), 633 (96% O), 659 (100% O). In a polar crystal these are the transverse frequencies.", "Each element's frequency in cm⁻¹, if one of its atoms moved in every primitive cell, all in step, with the other atoms held, as a root mean square over sites and directions: Cd 157, Cr 312 and O 467. The root mean square of all the frequencies at Γ, with the three acoustic ones as zero, is 395 cm⁻¹."]}, "run_times": {"this_calculation": ["Our DFT code, PBE+D3 DFPT Γ-point phonons with their ground state (28 atoms, 72 k-points, spin-polarised): 11 min on 16 vCPUs (AMD EPYC)."]}}